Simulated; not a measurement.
{"formula": "Tl4Dy3TmS8", "space_group": "R-3m", "property": "Bader charges", "method": {"name": "r²SCAN+rVV10, with Bader's analysis of the density", "program": "our DFT code", "known_error": "In our tests on ten compounds of lanthanides with 4f in the core, our DFT code's charge on the lanthanide was 0.03 to 0.08 e higher than VASP's, and no other element's differed by more."}, "notes": ["A Bader charge is not an oxidation state: in a salt it's usually smaller, and in an alloy it also counts how the atoms share the space.", "Our own script averages the atoms' charges, and gives any maximum of the density on a bond between two like atoms of a non-metal or metalloid to those atoms.", "The values leave out spin–orbit coupling.", "The remaining notes are on the crystal's structure and ground state.", "Dy and Tm are calculated as trivalent, with their 4f electrons held in the core, so those moments and levels are left out. Their PAW files are pslibrary's, regenerated with an added f projector that was set by agreement with VASP.", "Tm's empty 4f level may really lie below the conduction band, and narrow the gap.", "The gap in r²SCAN+rVV10 is typically 20 to 30% too narrow, by our tests.", "With spin–orbit coupling a gap in r²SCAN+rVV10 is usually too narrow, so it needn't be nearer the real one than the gap without.", "The ground state's values with spin–orbit coupling are our DFT code's without it, plus the changes that VASP finds in r²SCAN, since our DFT code can't add it with our PAW files that hold 4f electrons in the core."], "caution": "The crystal's structure or ground state is in some doubt; see the notes after the results.", "values": {"mean_charges_e": {"Tl": 0.62, "Dy": 1.95, "Tm": 1.97, "S": -1.28}, "mean_basin_volumes_Å3": {"Tl": 29.1, "Dy": 15.6, "Tm": 14.5, "S": 28.7}}, "structure": {"cell": {"a": 7.938, "c": 22.381}, "sites": [["Tl", "3a", 0, 0, 0], ["Tl", "9e", 0.5, 0, 0], ["Dy", "9d", 0.5, 0, 0.5], ["Tm", "3b", 0, 0, 0.5], ["S", "6c", 0, 0, 0.2334], ["S", "18h", 0.1651, 0.8349, 0.5663]], "relaxed_in": "r²SCAN+rVV10", "starting_structure": "a calculated one from the Alexandria database"}, "ground_state": {"method": "r²SCAN+rVV10", "program": "our DFT code", "energy_above_hull_meV_per_atom": 1, "magnetic_order_without_4f_moments": "none"}, "notes_on_the_results": {"notes": ["The remaining notes are on the crystal's structure and ground state.", "The ground state's band edges weren't searched for again with spin–orbit coupling, so its gap with that may be too wide."]}, "run_times": {"this_property": ["Our DFT code, r²SCAN+rVV10 single point with Bader charges (16 atoms, 100 k-points): 23 s on 4 vCPUs (AMD EPYC)."]}}